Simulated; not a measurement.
{"material": "amorphous Er₂Zr₂O₇ on GaN", "family": "amorphous insulators on GaN and silicon carbide", "design": {"channel": "GaN", "host": "Er", "guest": "Zr", "share": 0.5, "nitrogen": 0}, "what": "one cell of amorphous Er₂Zr₂O₇", "formula": "Er18Zr18O63", "method": "Quenched from the melt with the learned potential PET-MAD, which also gave the vibrations, and relaxed with its cell in r²SCAN (our DFT code). The gap with vibrations is from one snapshot, so its difference from the gap at rest is noisy. A gap is at Γ. It passes over one filled level for every 20 anions, and up to as many empty ones that are spread over fewer than ten atoms. The optical permittivity is from r²SCAN in VASP.", "check_against_measurements": {"summary": "Barriers for holes were compared with 18 photoemission values from three groups, mostly of simple oxides on GaN. A change of insulator within one group's values was 0.63 eV off, against 1.03 eV for predicting no change, but among the metal oxides alone it was hardly better than predicting no change. Barriers for electrons failed the same check (1.6 eV off, no better than no change), and oxynitrides, the interface's own dipole and the other properties are unchecked.", "properties": {"barrier for holes": {"bar": "missed, with an error in a change of 0.63 eV, where 0.5 was allowed and predicting no change gives 1.03", "least_change_taken_as_resolved": "0.65 eV"}}, "failed": {"barrier for electrons": "an error in a change of 1.63 eV, against a bar of 0.50 and 1.60 for predicting no change"}}, "known_limit": "Against 12 measured cases on GaN and SiC, ten of this method's conduction edges were within about 0.8 eV, as often high as low. MgO's was about 3 eV too low, and that of an oxide of Al and Ti 1.5 eV too high. So a change in the barrier for electrons between insulators was no better than predicting none. Where our DFT code holds a lanthanide's 4f shell in the core, it uses pslibrary's PAW files with an added f projector. That projector was set by agreement with VASP, so a repeat in VASP isn't wholly independent.", "caveats": ["The learned potential treated Er as Y. DFT has Er with its 4f shell in the core, so the edges leave out any 4f levels.", "By our own rule, a cell is partly crystallised if its cations' strongest Bragg peak is over half a perfect crystal's. Glassy ones have 0.15 to 0.4 of it, and some lie between.", "The hybrid's gaps of these glasses can miss those of real films by about 2 eV either way. Silica's is 9.9 eV against a measured 8.9 (Afanas'ev and Stesmans, 2000), and MgO's barriers on GaN are 2.3 eV for holes and 0.1 for electrons, against a measured 1.2 and 2.8 (Supardan and colleagues, 2019)."], "quench_ps": 13.8, "partly_crystallised": false, "density_g_cm3": 6.964, "optical_permittivity_zz": 4.074, "gap_ev": {"r2scan": 4.078, "hse06": 5.158, "dielectric_dependent_pbe0": 5.88, "dielectric_dependent_pbe0_with_vibrations": 5.679}, "cations": {"Er": {"anions_around": 6.778, "median_bond_angstrom": 2.271}, "Zr": {"anions_around": 6.056, "median_bond_angstrom": 2.115}}, "largest_force_left_ev_angstrom": 0.022, "structure_from_learned_potential": {"lattice_angstrom": [[11.158, 0.0, 0.0], [0.0, 11.158, 0.0], [0.0, 0.0, 11.158]], "sites_fractional": [["O", 0.5484, 0.7217, 0.491], ["Er", 0.4727, 0.0382, 0.1549], ["Er", 0.2049, 0.1176, 0.5394], ["Er", 0.7985, 0.2255, 0.0924], ["O", 0.2357, 0.434, 0.3241], ["O", 0.0694, 0.142, 0.6879], ["O", 0.3001, 0.9957, 0.0479], ["Er", 0.9759, 0.9861, 0.3612], ["Er", 0.1556, 0.6894, 0.8049], ["Zr", 0.5209, 0.2719, 0.9491], ["O", 0.8029, 0.2839, 0.5136], ["O", 0.0452, 0.8782, 0.2106], ["Er", 0.1796, 0.7511, 0.1131], ["Zr", 0.6754, 0.0134, 0.9072], ["O", 0.9748, 0.5908, 0.4479], ["O", 0.5525, 0.9225, 0.0172], ["O", 0.8571, 0.8294, 0.4038], ["O", 0.8928, 0.0848, 0.2025], ["Zr", 0.6842, 0.1848, 0.3944], ["O", 0.2877, 0.2056, 0.3844], ["Zr", 0.2583, 0.829, 0.5688], ["Er", 0.6737, 0.3137, 0.6726], ["O", 0.736, 0.7336, 0.6259], ["O", 0.8572, 0.525, 0.2035], ["O", 0.9683, 0.7628, 0.777], ["Zr", 0.6896, 0.5189, 0.8759], ["O", 0.3297, 0.2536, 0.633], ["Zr", 0.1451, 0.261, 0.2816], ["O", 0.5077, 0.8495, 0.2335], ["Er", 0.9084, 0.7016, 0.2676], ["O", 0.1908, 0.3471, 0.1112], ["O", 0.7368, 0.8328, 0.8992], ["Zr", 0.568, 0.8088, 0.6724], ["O", 0.1234, 0.933, 0.4922], ["O", 0.5669, 0.6402, 0.79], ["O", 0.3347, 0.6224, 0.1591], ["O", 0.4163, 0.4419, 0.9947], ["Er", 0.0107, 0.4737, 0.0916], ["O", 0.0938, 0.627, 0.2425], ["O", 0.6539, 0.683, 0.2492], ["O", 0.084, 0.107, 0.9326], ["O", 0.5357, 0.9456, 0.7895], ["Zr", 0.9103, 0.142, 0.5852], ["O", 0.5311, 0.4512, 0.5744], ["O", 0.8015, 0.0599, 0.4451], ["O", 0.1376, 0.1234, 0.1655], ["Er", 0.9252, 0.7651, 0.5838], ["O", 0.3906, 0.1462, 0.8817], ["O", 0.7197, 0.5209, 0.4094], ["Er", 0.3577, 0.9239, 0.8756], ["O", 0.2441, 0.4704, 0.5467], ["O", 0.5978, 0.058, 0.3057], ["Zr", 0.0054, 0.0156, 0.082], ["O", 0.0752, 0.6378, 0.9879], ["O", 0.6745, 0.381, 0.0214], ["O", 0.3902, 0.7715, 0.6885], ["O", 0.5883, 0.6201, 0.0193], ["O", 0.4791, 0.4634, 0.2871], ["O", 0.7497, 0.4911, 0.7036], ["Er", 0.4818, 0.0998, 0.6622], ["O", 0.3158, 0.7385, 0.9397], ["O", 0.5592, 0.3945, 0.8198], ["O", 0.8542, 0.2242, 0.7372], ["O", 0.4039, 0.236, 0.107], ["O", 0.1948, 0.8828, 0.7599], ["Zr", 0.2467, 0.1822, 0.0087], ["Zr", 0.3429, 0.4441, 0.163], ["Zr", 0.0107, 0.2664, 0.8313], ["Zr", 0.1583, 0.5837, 0.4273], ["O", 0.7304, 0.3054, 0.268], ["Er", 0.0265, 0.9684, 0.7936], ["Zr", 0.6384, 0.7775, 0.0938], ["O", 0.8201, 0.7927, 0.1125], ["Er", 0.455, 0.6803, 0.3172], ["O", 0.8477, 0.0564, 0.9623], ["Er", 0.3933, 0.3611, 0.4636], ["O", 0.0352, 0.869, 0.9746], ["Er", 0.881, 0.4193, 0.3894], ["O", 0.6225, 0.1391, 0.0402], ["O", 0.6217, 0.1654, 0.8039], ["Er", 0.6602, 0.888, 0.4002], ["O", 0.9378, 0.322, 0.9865], ["O", 0.3412, 0.9922, 0.59], ["O", 0.5924, 0.9542, 0.5651], ["O", 0.0364, 0.1731, 0.437], ["O", 0.5607, 0.2199, 0.5223], ["O", 0.2902, 0.5399, 0.796], ["Zr", 0.6525, 0.5753, 0.5587], ["O", 0.8436, 0.5747, 0.9484], ["O", 0.196, 0.2979, 0.8719], ["O", 0.9948, 0.348, 0.254], ["Zr", 0.425, 0.5985, 0.899], ["Zr", 0.8936, 0.7466, 0.9426], ["Er", 0.6649, 0.489, 0.1992], ["O", 0.2832, 0.7188, 0.4153], ["O", 0.9072, 0.9671, 0.6372], ["O", 0.1308, 0.6952, 0.5999], ["O", 0.0575, 0.3997, 0.7183], ["Zr", 0.234, 0.3896, 0.7145]]}, "structure_after_r2scan": {"lattice_angstrom": [[11.066, 0.108, -0.339], [0.108, 11.037, 0.092], [-0.339, 0.092, 11.065]], "sites_fractional": [["O", 0.5494, 0.7308, 0.5002], ["Er", 0.4748, 0.038, 0.1506], ["Er", 0.2064, 0.1102, 0.5397], ["Er", 0.8059, 0.2338, 0.1024], ["O", 0.2313, 0.4325, 0.3225], ["O", 0.0783, 0.141, 0.6862], ["O", 0.3008, 0.992, 0.0413], ["Er", 0.9765, 0.9799, 0.3665], ["Er", 0.1588, 0.6822, 0.8125], ["Zr", 0.511, 0.2837, 0.9559], ["O", 0.7983, 0.2856, 0.5144], ["O", 0.0384, 0.8733, 0.212], ["Er", 0.1731, 0.7479, 0.1144], ["Zr", 0.6716, 0.0299, 0.9125], ["O", 0.9745, 0.5897, 0.441], ["O", 0.5548, 0.924, 0.0155], ["O", 0.8559, 0.8283, 0.3962], ["O", 0.9008, 0.0864, 0.2097], ["Zr", 0.6743, 0.1873, 0.394], ["O", 0.284, 0.2026, 0.3908], ["Zr", 0.2701, 0.8189, 0.5762], ["Er", 0.6725, 0.3119, 0.67], ["O", 0.7522, 0.7377, 0.6166], ["O", 0.8455, 0.5249, 0.2047], ["O", 0.9738, 0.761, 0.7713], ["Zr", 0.7046, 0.5066, 0.8853], ["O", 0.3306, 0.2487, 0.6342], ["Zr", 0.1415, 0.2614, 0.2772], ["O", 0.4998, 0.8462, 0.2331], ["Er", 0.8979, 0.704, 0.2587], ["O", 0.18, 0.3519, 0.109], ["O", 0.743, 0.8614, 0.8449], ["Zr", 0.5969, 0.8179, 0.6935], ["O", 0.1472, 0.9281, 0.4773], ["O", 0.6034, 0.641, 0.7857], ["O", 0.3249, 0.6294, 0.1759], ["O", 0.4146, 0.4518, 0.0002], ["Er", 0.0, 0.4813, 0.0892], ["O", 0.0811, 0.6252, 0.2343], ["O", 0.655, 0.6806, 0.2597], ["O", 0.0742, 0.1078, 0.9295], ["O", 0.5317, 0.9584, 0.7933], ["Zr", 0.9148, 0.1418, 0.5767], ["O", 0.5307, 0.4567, 0.5758], ["O", 0.7987, 0.0599, 0.4417], ["O", 0.1424, 0.1213, 0.1634], ["Er", 0.9368, 0.7563, 0.5755], ["O", 0.3906, 0.1549, 0.89], ["O", 0.7193, 0.517, 0.4201], ["Er", 0.3655, 0.9121, 0.8762], ["O", 0.2381, 0.4626, 0.5438], ["O", 0.5871, 0.0529, 0.3145], ["Zr", 0.0033, 0.0166, 0.0848], ["O", 0.0857, 0.6319, 0.9859], ["O", 0.6754, 0.3825, 0.028], ["O", 0.4123, 0.7593, 0.7156], ["O", 0.5901, 0.6176, 0.0159], ["O", 0.4759, 0.4633, 0.2914], ["O", 0.7594, 0.4761, 0.7147], ["Er", 0.4827, 0.1026, 0.6624], ["O", 0.3279, 0.7256, 0.9383], ["O", 0.5448, 0.4138, 0.8242], ["O", 0.8507, 0.1989, 0.7352], ["O", 0.3988, 0.2385, 0.1141], ["O", 0.1994, 0.8739, 0.7633], ["Zr", 0.2446, 0.1793, 0.0083], ["Zr", 0.3348, 0.4497, 0.1597], ["Zr", 0.001, 0.2673, 0.8298], ["Zr", 0.1585, 0.5829, 0.422], ["O", 0.7253, 0.3067, 0.2694], ["Er", 0.0366, 0.9662, 0.7864], ["Zr", 0.6222, 0.7714, 0.1044], ["O", 0.802, 0.7971, 0.0952], ["Er", 0.4555, 0.6793, 0.326], ["O", 0.8418, 0.0683, 0.9772], ["Er", 0.3887, 0.3596, 0.4669], ["O", 0.0272, 0.8703, 0.9718], ["Er", 0.8789, 0.4173, 0.3859], ["O", 0.6214, 0.1467, 0.0518], ["O", 0.6158, 0.1817, 0.8085], ["Er", 0.6626, 0.8876, 0.4152], ["O", 0.9214, 0.3351, 0.9739], ["O", 0.3448, 0.9845, 0.6103], ["O", 0.6063, 0.9626, 0.578], ["O", 0.035, 0.1729, 0.4349], ["O", 0.5551, 0.2242, 0.5216], ["O", 0.2863, 0.5322, 0.7849], ["Zr", 0.6576, 0.578, 0.5679], ["O", 0.8514, 0.5875, 0.9563], ["O", 0.1873, 0.2996, 0.8728], ["O", 0.9788, 0.3387, 0.2411], ["Zr", 0.4397, 0.5964, 0.8647], ["Zr", 0.8832, 0.7611, 0.9249], ["Er", 0.6541, 0.4875, 0.2024], ["O", 0.2903, 0.7105, 0.4229], ["O", 0.9408, 0.9578, 0.6078], ["O", 0.1376, 0.6928, 0.6005], ["O", 0.0438, 0.3919, 0.7027], ["Zr", 0.2234, 0.3796, 0.7098]]}, "run_times": ["r²SCAN and HSE06 on the channel's crystal in our DFT code (4 atoms): 11 s on 16 vCPUs (Intel Xeon).", "melt, quench and vibrations of the glass with PET-MAD, 6 runs (99 atoms): 2,040 to 2,109 s each on 4 vCPUs (AMD EPYC).", "r²SCAN relaxation of the glass in our DFT code, 6 runs (99 atoms): 225 to 814 s each on 16 vCPUs (AMD EPYC, Intel Xeon).", "levels of the glass in our DFT code, once with HSE06 and twice with dielectric-dependent PBE0, 6 runs (99 atoms): 215 to 430 s each on 16 vCPUs (AMD EPYC, Intel Xeon).", "melt and quench of the insulator on the channel with PET-MAD, 10 runs (276 atoms): 1,455 to 6,956 s each on 16 vCPUs (AMD EPYC).", "r²SCAN relaxation of the stack in our DFT code, 10 runs (366 atoms): 337 to 1,085 s each on 16 vCPUs (AMD EPYC, Intel Xeon)."]}